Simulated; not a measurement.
{"material": "amorphous Ge₈₂Zn₁₃Si₅ oxide", "family": "optical oxide films and glasses", "design": {"base": "Ge", "second": "Zn", "second_percent": 13, "third": "Si", "third_percent": 5, "fourth": null, "fourth_percent": 0}, "nominal_atomic_percent": {"Ge": 28.57, "O": 65.16, "Si": 1.74, "Zn": 4.53}, "method": "One cell of this glass, which learned potentials quenched from the melt and DFT then relaxed. One cell's values scatter about the glass's. Springs kept the hot anions from pairing. So fast a quench leaves more disorder than a real glass has, and the composition may really crystallise or unmix. VASP then calculated the cells in r²SCAN+rVV10 at one k-point, without spin. A cell counts as relaxed if no force is over 0.15 eV/Å. A learned potential proposes how the ions follow a strain or a field, and directions in which it slides are pinned. That can leave one cell's modulus a fifth too high. The moduli are Voigt's averages, an upper bound. Neighbours are counted within 1.32 times the cation's usual distance to its three nearest anions, and their means are over the cations. The mean bond length averages each kind of bond's median. The formation energy is from the elements' crystals and molecules, whose runs had their own cutoff and k-meshes, with no correction. The electrons' responses are plain r²SCAN's. The spectrum is of independent electrons on a finer mesh, with the empty bands raised by HSE06's shift. Tauc's line is fitted where α is 30,000 to 200,000 per cm, and no gap is given where it ends well below the cells' lowest transitions. The index is at 633 nm, from ε∞ in a finite field, with that spectrum's dispersion.", "check_against_measurements": {"summary": "Against measurements on dense films and bulk glasses of oxides and oxynitrides, this method's mean error, and its root-mean-square error in a change, were: density 1% low and 5% (45 cases); Young's modulus 18% low and 21% (29 cases); index 1% high and 3% (34 cases); dielectric constant κ 3% low and 37% (76 cases); Tauc gap 13% low and 23% (31 cases, and 1 with no value). Over amorphous materials of all sorts, they were 1% high and 2% for 50 bond lengths, and 1% high and 13% for 53 coordination numbers. No formation energy or thermal conductivity was compared.", "properties": {"density": {"bar": "met", "least_change_taken_as_resolved": "12%"}, "Young's modulus": {"bar": "missed, with an error in a change of 21% (23% among films), against a bar of 11% and 64% for predicting no change", "least_change_taken_as_resolved": "26%"}, "refractive index": {"bar": "missed, with an error in a change of 4.1% among films, against a bar of 3.5% and 19% for predicting no change", "least_change_taken_as_resolved": "7%"}, "dielectric constant κ": {"bar": "missed, with an error in a change of 37% (45% among films), against a bar of 15% and 90% for predicting no change", "least_change_taken_as_resolved": "57%"}, "Tauc gap": {"bar": "missed, with an error in a change of 23%, against a bar of 9% and 39% for predicting no change", "least_change_taken_as_resolved": "26%"}, "mean bond length": {"bar": "missed, with an error in a change of 2.7% among films, against a bar of 2% and 22% for predicting no change", "least_change_taken_as_resolved": "4%"}, "mean coordination number": {"bar": "missed, with an error in a change of 13% (15% among films), against a bar of 10% and 69% for predicting no change", "least_change_taken_as_resolved": "17%"}}}, "atoms_in_the_cell": {"Ge": 29, "O": 65, "Si": 1, "Zn": 5}, "density_g_per_cm3": 3.726, "youngs_modulus_gpa": 45.311, "mean_coordination": 4.171, "mean_bond_length_angstrom": 1.796, "formation_energy_ev_per_atom": -1.714, "bulk_modulus_gpa": 29.751, "shear_modulus_gpa": 18.18, "failures": [], "structure_from_the_learned_potential": {"cubic_cell_side_angstrom": 11.677, "positions_angstrom": {"Ge": [[5.921, 4.636, 4.671], [10.58, 4.681, 4.924], [11.625, 9.31, 3.439], [7.807, 3.522, 7.129], [2.356, 7.445, 11.57], [5.022, 0.837, 5.506], [2.659, 4.382, 5.054], [1.618, 4.41, 11.665], [8.24, 5.102, 2.94], [6.922, 10.33, 6.614], [5.028, 10.037, 3.514], [2.19, 0.4, 0.3], [6.927, 10.599, 1.312], [0.793, 9.584, 7.361], [1.497, 2.39, 2.515], [3.072, 2.443, 7.439], [9.872, 9.536, 0.613], [6.618, 6.021, 10.223], [5.725, 3.182, 9.45], [0.818, 2.154, 9.618], [0.818, 6.976, 5.668], [10.132, 10.741, 5.909], [6.272, 7.522, 5.728], [7.729, 7.428, 1.011], [2.893, 9.025, 2.499], [5.409, 0.681, 11.579], [10.934, 4.285, 1.885], [6.814, 7.83, 8.291], [0.718, 9.655, 10.617]], "O": [[10.732, 10.146, 10.911], [11.472, 2.643, 2.08], [10.487, 10.335, 4.25], [5.396, 4.81, 10.044], [0.915, 1.151, 11.055], [5.935, 6.423, 4.476], [9.348, 4.375, 7.183], [8.671, 10.687, 1.138], [11.113, 5.907, 6.09], [7.896, 7.566, 6.534], [6.133, 9.263, 5.384], [7.169, 5.977, 0.188], [6.052, 7.702, 9.939], [5.782, 11.615, 6.825], [0.12, 7.848, 4.338], [2.236, 0.859, 1.994], [1.835, 3.511, 3.832], [11.003, 9.046, 1.857], [2.182, 6.068, 5.081], [4.603, 2.715, 8.222], [6.751, 4.218, 3.188], [9.101, 8.03, 0.135], [6.17, 1.843, 4.747], [8.875, 4.975, 4.601], [6.2, 0.604, 1.464], [1.166, 10.099, 8.986], [4.116, 10.163, 1.892], [3.721, 0.68, 11.184], [4.014, 8.612, 3.848], [6.684, 10.314, 3.092], [3.464, 1.452, 6.026], [0.755, 1.174, 4.015], [10.842, 0.679, 6.068], [9.626, 1.471, 3.841], [10.668, 9.669, 7.154], [1.475, 3.726, 10.064], [2.679, 5.756, 11.386], [10.904, 2.139, 9.03], [6.114, 10.725, 11.236], [0.793, 7.93, 10.907], [2.267, 7.664, 1.675], [8.38, 10.974, 5.891], [8.114, 6.822, 2.605], [1.124, 7.848, 7.139], [1.725, 10.385, 0.202], [11.279, 5.155, 3.387], [3.486, 8.453, 10.81], [7.317, 3.383, 8.788], [1.582, 9.985, 3.257], [1.495, 10.466, 6.103], [7.772, 6.366, 8.857], [6.558, 4.427, 6.285], [6.526, 8.71, 1.029], [7.133, 9.564, 8.172], [11.094, 3.073, 5.421], [0.044, 5.038, 0.538], [6.025, 2.052, 10.719], [2.302, 3.331, 1.166], [4.21, 11.342, 4.423], [9.192, 4.313, 1.72], [2.365, 3.873, 6.713], [5.438, 7.346, 7.265], [8.429, 2.008, 6.582], [4.302, 4.112, 4.581], [1.951, 1.554, 8.388]], "Si": [[10.987, 1.574, 4.647]], "Zn": [[9.083, 6.194, 7.041], [2.083, 11.532, 4.675], [5.175, 9.019, 11.175], [7.997, 1.407, 4.717], [10.271, 2.324, 7.325]]}}, "structure_relaxed_by_dft": {"cubic_cell_side_angstrom": 11.599, "positions_angstrom": {"Ge": [[5.846, 4.577, 4.529], [10.261, 4.573, 5.194], [11.544, 9.2, 3.352], [7.708, 3.513, 6.964], [2.377, 7.333, 11.449], [4.965, 0.898, 5.416], [2.599, 4.373, 4.973], [1.623, 4.357, 0.077], [8.163, 5.051, 2.86], [6.846, 10.3, 6.545], [5.031, 9.929, 3.54], [2.228, 0.371, 0.313], [6.92, 10.571, 1.35], [0.805, 9.503, 7.281], [1.483, 2.312, 2.503], [3.021, 2.476, 7.392], [9.827, 9.484, 0.558], [6.643, 6.017, 10.173], [5.73, 3.202, 9.352], [0.731, 2.12, 9.605], [0.756, 6.913, 5.626], [10.049, 10.563, 5.793], [6.215, 7.448, 5.705], [7.696, 7.409, 1.037], [2.91, 8.929, 2.44], [5.438, 0.735, 11.514], [10.911, 4.29, 2.062], [6.806, 7.837, 8.243], [0.765, 9.579, 10.517]], "O": [[10.698, 10.093, 10.783], [11.407, 2.615, 2.004], [10.393, 10.261, 4.112], [5.397, 4.836, 9.93], [0.917, 1.056, 10.989], [5.882, 6.38, 4.424], [9.245, 4.411, 6.938], [8.669, 10.641, 1.165], [10.944, 5.947, 6.172], [7.848, 7.561, 6.508], [6.023, 9.206, 5.351], [7.134, 5.939, 0.234], [6.09, 7.7, 9.907], [5.742, 0.023, 6.746], [0.016, 7.774, 4.312], [2.239, 0.764, 2.028], [1.752, 3.525, 3.751], [10.975, 8.911, 1.752], [2.129, 6.057, 4.993], [4.57, 2.676, 8.18], [6.607, 4.239, 2.984], [9.005, 8.01, 0.054], [6.116, 1.882, 4.613], [8.615, 4.788, 4.551], [6.219, 0.67, 1.482], [1.187, 10.068, 8.889], [4.148, 10.073, 1.871], [3.745, 0.723, 11.117], [3.987, 8.511, 3.825], [6.681, 10.314, 3.134], [3.411, 1.499, 5.964], [0.763, 1.171, 4.015], [10.748, 0.575, 6.032], [9.587, 1.513, 3.814], [10.584, 9.491, 7.052], [1.243, 3.729, 10.084], [2.732, 5.643, 11.278], [10.724, 2.053, 9.042], [6.127, 10.692, 11.178], [0.824, 7.84, 10.758], [2.284, 7.555, 1.632], [8.306, 10.874, 5.768], [8.124, 6.808, 2.622], [1.191, 7.787, 7.072], [1.8, 10.261, 0.19], [11.065, 5.03, 3.651], [3.525, 8.341, 10.703], [7.313, 3.445, 8.659], [1.584, 9.868, 3.207], [1.434, 10.416, 6.008], [7.837, 6.396, 8.825], [6.371, 4.332, 6.195], [6.488, 8.686, 1.095], [7.077, 9.584, 8.125], [11.003, 2.988, 5.55], [0.23, 5.147, 0.846], [6.07, 2.084, 10.625], [2.35, 3.162, 1.114], [4.17, 11.272, 4.376], [9.195, 4.333, 1.664], [2.359, 3.926, 6.666], [5.409, 7.294, 7.264], [8.31, 1.957, 6.51], [4.217, 4.07, 4.436], [1.877, 1.608, 8.338]], "Si": [[10.924, 1.562, 4.671]], "Zn": [[9.147, 6.3, 7.202], [2.096, 11.416, 4.568], [5.151, 9.015, 11.15], [7.927, 1.364, 4.6], [10.095, 2.016, 7.344]]}}, "run_times": ["melt and quench on the learned potential PET-MAD-S 1.6 (with VASP's single points, to correct its pressure), 6 runs (98 to 101 atoms): 7,226 to 8,231 s each on 4 vCPUs (AMD EPYC).", "r²SCAN+rVV10 relaxation in VASP, 6 runs (98 to 101 atoms): 859 to 4,723 s each on 16 vCPUs (AMD EPYC, Intel Xeon).", "r²SCAN response to a field in VASP, 4 runs (98 to 101 atoms): 2,285 to 3,985 s each on 16 vCPUs (AMD EPYC, Intel Xeon).", "r²SCAN+rVV10 force constants in VASP, 4 runs (98 to 101 atoms): 1,073 to 2,053 s each on 16 vCPUs (AMD EPYC, Intel Xeon).", "r²SCAN+rVV10 elastic constants in VASP, 6 runs (98 to 101 atoms): 1,996 to 3,787 s each on 16 vCPUs (AMD EPYC, Intel Xeon).", "HSE06 levels in VASP, 4 runs (98 to 101 atoms): 355 to 480 s each on 16 vCPUs (AMD EPYC, Intel Xeon).", "r²SCAN optical spectrum in VASP, 4 runs (98 to 101 atoms): 829 to 1,125 s each on 16 vCPUs (AMD EPYC, Intel Xeon).", "r²SCAN response to a field in VASP (again, by damped steps, as the Born charges had missed their sum rule) (100 atoms): 3,002 s on 16 vCPUs (Intel Xeon)."]}